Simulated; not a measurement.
{"formula": "Li3Mn5Cr3O16", "space_group": "Cm", "property": "magnetic ground state among collinear orders", "method": {"name": "r²SCAN+U (U = 1.7 eV on Mn and 1 eV on Cr)", "program": "dft", "known_error": "On oxides and halides with a U in our tests, it told rightly whether a magnet has a net moment or is an antiferromagnet in 158 of 184, missed measured ordered moments by 0.3 μB on average, and gave an order to 10 of 11 that really have none. Its competing phases and elements may have used any of our builds. Put on one zero, their energies agreed within 0.13 meV per atom in nine of ten, but about one magnetic run in fifty ended in another state."}, "notes": ["The moments are spins alone, and a site's is that within a sphere whose radius is about 0.4 of its atom's shortest bond.", "A label such as Mn1 counts that element's sites, in the structure's order.", "In our tests on oxides, the gap in r²SCAN with a U missed measured ones by 0.5 eV on average, and was about as often too wide as too narrow."], "caution": "Some of these results are doubtful; see the notes after them.", "structure": {"cell": {"a": 10.108, "b": 5.739, "c": 9.964, "beta": 109.12}, "sites": [["Li", "2a", 0, 0, 0], ["Li", "2a", 0.1339, 0, 0.3741], ["Li", "2a", 0.5026, 0, 0.5077], ["Mn", "2a", 0.3163, 0, 0.9363], ["Mn", "4b", 0.3174, 0.2519, 0.1886], ["Mn", "4b", 0.3168, 0.2499, 0.6904], ["Cr", "2a", 0.0672, 0, 0.6913], ["Cr", "2a", 0.5687, 0, 0.1876], ["Cr", "2a", 0.8177, 0, 0.44], ["O", "2a", 0.2031, 0, 0.5841], ["O", "2a", 0.213, 0, 0.0707], ["O", "2a", 0.4186, 0, 0.8069], ["O", "2a", 0.4319, 0, 0.2937], ["O", "2a", 0.7069, 0, 0.087], ["O", "2a", 0.7108, 0, 0.5763], ["O", "2a", 0.9247, 0, 0.3024], ["O", "2a", 0.9298, 0, 0.7949], ["O", "4b", 0.2017, 0.2683, 0.3038], ["O", "4b", 0.2058, 0.2217, 0.8104], ["O", "4b", 0.4309, 0.2252, 0.0681], ["O", "4b", 0.4331, 0.2696, 0.5748]], "relaxed_in": "r²SCAN+U (U = 1.7 eV on Mn and 1 eV on Cr)", "starting_structure": "a calculated one from the Alexandria database"}, "values": {"magnetic_order": "ferrimagnetic", "kind_of_order_is_decided_in_this_method": true, "net_moment_μB_per_formula_unit": 18.0, "magnetisation_T": 0.77, "site_moments_μB": {"Mn1": 2.69, "Mn2": 2.68, "Mn3": 2.69, "Cr1": 2.4, "Cr2": 2.4, "Cr3": -2.37, "O1": -0.03, "O2": -0.05, "O3": -0.07, "O5": -0.03, "O10": -0.03}, "list_of_orders": [{"order": "the ground state's order (spins opposed in none of the Mn1–Mn3 pairs at 2.84 Å, none of the Mn1–Mn2 pairs at 2.90 Å, all of the Cr3–Mn3 pairs at 2.90 Å, all of the Cr3–Mn2 pairs at 2.90 Å and none of the Cr1–Mn3 pairs at 2.90 Å)", "energy_meV_per_magnetic_atom": -1.3}, {"order": "spins opposed in none of the Mn1–Mn3 pairs at 2.84 Å, none of the Mn1–Mn2 pairs at 2.90 Å, none of the Cr3–Mn3 pairs at 2.90 Å, all of the Cr3–Mn2 pairs at 2.90 Å and none of the Cr1–Mn3 pairs at 2.90 Å", "energy_meV_per_magnetic_atom": -0.8}, {"order": "spins opposed in none of the Mn1–Mn3 pairs at 2.84 Å, none of the Mn1–Mn2 pairs at 2.90 Å, all of the Cr3–Mn3 pairs at 2.90 Å, none of the Cr3–Mn2 pairs at 2.90 Å and none of the Cr1–Mn3 pairs at 2.90 Å", "energy_meV_per_magnetic_atom": -0.7}, {"order": "parallel spins", "energy_meV_per_magnetic_atom": 0}, {"order": "spins opposed in all of the Mn1–Mn3 pairs at 2.84 Å, none of the Mn1–Mn2 pairs at 2.90 Å, none of the Cr3–Mn3 pairs at 2.90 Å, all of the Cr3–Mn2 pairs at 2.90 Å and none of the Cr1–Mn3 pairs at 2.90 Å", "energy_meV_per_magnetic_atom": 2.9}, {"order": "Cr opposed to Mn (spins opposed in none of the Mn1–Mn3 pairs at 2.84 Å, none of the Mn1–Mn2 pairs at 2.90 Å, all of the Cr3–Mn3 pairs at 2.90 Å, all of the Cr3–Mn2 pairs at 2.90 Å and all of the Cr1–Mn3 pairs at 2.90 Å)", "energy_meV_per_magnetic_atom": 16.5}]}, "ground_state": {"method": "r²SCAN+U", "program": "dft", "energy_above_hull_meV_per_atom": 12}, "notes_on_the_results": {"notes": ["By their coarse meshes of k-points, the list's energies can be several meV off.", "Spins are parallel out to 2.85 Å, and opposed in all of the Cr3–Mn3 pairs at 2.88 Å and in all of the Cr3–Mn2 pairs at 2.88 Å.", "This is the lowest state found from 48 collinear starts. The list's distances and energies, per Mn or Cr atom, are from rougher runs with fewer k-points, on the structure relaxed from parallel spins. With the two compared states relaxed and with the full k-points, this state lies 3.0 meV per Mn or Cr atom below parallel spins. The list leaves out further states, from +0.5 up."]}}